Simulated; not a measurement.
{"formula": "Ti3PtN", "space_group": "R-3c", "property": "relaxed structure and formation energy", "method": {"name": "r²SCAN", "program": "dft", "known_error": "On compounds other than oxides and halides in our tests, it missed measured formation enthalpies by 0.06 eV per atom and volumes by 1.6% on average. Its competing phases and elements may have used any of our builds. Put on one zero, their energies agreed within 0.13 meV per atom in nine of ten, but about one magnetic run in fifty ended in another state."}, "notes": ["A learned potential took the relaxation's first steps, and DFT finished it. No distortion of lower symmetry was looked for, except any that an order of spins or orbitals brings, so the crystal may be unstable against one.", "The values with spin–orbit coupling rest on a further run, with no atom moved. All the others leave it out.", "The hull is built from a list of measured and predicted phases of these elements, in the same method. Most of those were relaxed by a learned potential and then loosely by DFT, which in a few left the potential's cell as it was.", "In our tests the cohesive energies of 22 transition metals missed by 0.4 eV per atom on average, and a compound carries its elements' errors in proportion.", "The states at the Fermi level are averaged over about 0.1 eV.", "The formation energy is relative to ω-Ti (lower in r²SCAN than its usual form), fcc Pt and N₂ molecules.", "Our list of phases has no other structure of this formula, so none was compared."], "structure": {"cell": {"a": 5.798, "c": 14.036}, "sites": [["Ti", "18e", 0.4516, 0, 0.25], ["Pt", "6a", 0, 0, 0.25], ["N", "6b", 0, 0, 0]], "relaxed_in": "r²SCAN", "before_relaxation": {"source": "a calculated one from the Alexandria database", "space_group": "R-3c", "cell": {"a": 5.829, "c": 14.104}, "sites": [["Ti", "18e", 0.451, 0, 0.25], ["Pt", "6a", 0, 0, 0.25], ["N", "6b", 0, 0, 0]]}}, "values": {"formation_energy_eV_per_atom": -1.358, "energy_above_hull_meV_per_atom": 0, "cohesive_energy_eV_per_atom": 6.26, "band_gap_eV": 0.0, "states_at_fermi_level_per_eV_per_atom": 0.54, "unenhanced_sommerfeld_coefficient_mJ_per_K2_per_mol_of_atoms": 1.27, "density_g_per_cm3": 8.6, "volume_Å3_per_atom": 13.62, "magnetic_order": "none", "formation_energy_with_spin_orbit_eV_per_atom": -1.36, "band_gap_with_spin_orbit_eV": 0.0, "states_at_fermi_level_with_spin_orbit_per_eV_per_atom": 0.55, "dimensions_of_bonding": 3, "is_polar": false, "nearest_neighbours_Å": {"Ti–N": 2.06, "Ti–Pt": 2.62}, "neighbours": {"Ti": "2 N at 2.06 Å (164° apart), 4 Pt (1 at 2.62, 2 at 2.89 and 1 at 3.18 Å) and 8 Ti (4 at 2.89 and 4 at 2.94 Å)", "Pt": "12 Ti (3 at 2.62, 6 at 2.89 and 3 at 3.18 Å)", "N": "6 Ti at 2.06 Å [NTi₆ octahedron]"}, "lowest_mixture_of_other_formulas": [{"formula": "Ti4Pt2N", "space_group": "Fd-3m", "share_of_atoms": 0.7, "formation_energy_eV_per_atom": -1.249, "structure_is_by_analogy": true}, {"formula": "Ti2N", "space_group": "P4_2/mnm", "share_of_atoms": 0.3, "formation_energy_eV_per_atom": -1.458, "structure_is_from": "the Materials Project"}], "energy_above_that_mixture_meV_per_atom": -46}, "notes_on_the_results": {"notes": ["The relaxed crystal is itself among the listed phases, one from Alexandria.", "No lower state came from starting with parallel or opposed spins."]}, "run_times": {"relaxation_and_ground_state": ["The learned potential PET-MAD, first guess at the structure, which DFT may not use (10 atoms): 8 s on 4 vCPUs (Intel Xeon).", "r²SCAN single point, 7 runs (10 atoms): from 5 s to 21 s (both of those: 6×6×6 k-mesh, spin-polarised, light settings) on 4 vCPUs, summing to 89 s.", "r²SCAN single point (10 atoms, 6×6×6 k-mesh, spin-polarised, light settings): 3 s on one H100 GPU.", "r²SCAN single point, 3 runs (spin-polarised, light settings): from 11 s to 15 s (both of those: 20 atoms, 108 k-points) on 16 vCPUs (AMD EPYC), summing to 38 s.", "r²SCAN relaxation (10 atoms, 7×7×7 k-mesh, 5 steps): 12 s on 4 vCPUs (AMD EPYC 9R45).", "r²SCAN single point with band energies (10 atoms, 7×7×7 k-mesh, bands at 189 k-points): 23 s on 4 vCPUs (Intel Xeon 6975P-C).", "r²SCAN single point with density of states (10 atoms, 5×5×5 k-mesh, 10×10×10 k-mesh for the density of states): 7 s on 4 vCPUs (Intel Xeon 6975P-C).", "r²SCAN+SOC single point with density of states (10 atoms, 5×5×5 k-mesh, 10×10×10 k-mesh for the density of states): 19 s on 16 vCPUs (AMD EPYC).", "Together these used 24 vCPU-minutes and 3 s of an H100."]}}